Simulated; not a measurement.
{"formula": "KCdF3", "space_group": "Pm-3m", "property": "Seebeck coefficient against doping and temperature", "of": {"carriers": "electrons"}, "method": {"name": "Boltzmann equation at a constant relaxation time, on HSE06's bands with spin–orbit coupling, as our own script fitted them to its levels and r²SCAN's", "program": "The DFT code and BoltzTraP2 26.3.1", "known_error": "In our only tests with gaps over 1 eV in r²SCAN, on three oxides and TiCoSb, whose gaps reach 2.2 eV, it fell short of all 14 measured coefficients, typically by a third."}, "notes": ["BoltzTraP2 interpolated the bands from 167 k-points that symmetry leaves distinct, and misses further points near the edges by about 1 meV.", "Each mass is that of one parabolic band with as many electrons and the same conductivity or Seebeck coefficient.", "While one sign of carrier conducts, the coefficient depends on how the relaxation time changes with energy, and not on its length. The second set of values has scattering in proportion to the density of states, which in doped crystals missed measurements by more, nearly always falling short, and sometimes had the wrong sign.", "The highest power factor is sought among the dopings of 10¹⁷ to 10²¹ per cm³ that give the coefficient the carriers' own sign, and leave the Fermi level within 0.5 eV of the gap.", "Doping only moves the Fermi level in the static crystal's bands, which is crude at 10²¹ per cm³. Phonon drag and polarons are left out, and whether the crystal can be so doped or so heated isn't calculated.", "The remaining notes are on the crystal's structure and ground state.", "A real form can lie above another if it is made at high pressure or temperature. DFT can also misrank two forms, as r²SCAN puts rutile above anatase, and hcp Co above bcc.", "The gap of a halide in r²SCAN is typically 25 to 35% too narrow, by our tests."], "caution": "Some of these results are doubtful; see the notes after them.", "structure": {"cell": {"a": 4.386}, "sites": [["K", "1a", 0, 0, 0], ["Cd", "1b", 0.5, 0.5, 0.5], ["F", "3c", 0, 0.5, 0.5]], "relaxed_in": "r²SCAN", "starting_structure": "a calculated one from the Materials Project"}, "values": {"net_doping_per_cm3": [1e+18, 1e+19, 1e+20, 1e+21], "seebeck_coefficient_microvolt_per_K": {"300 K": [-396, -206, -65, null], "600 K": [-486, -291, -118, null], "900 K": [-539, -342, -159, null]}, "seebeck_coefficient_with_scattering_by_density_of_states_microvolt_per_K": {"300 K": [-348, -164, -43, null], "600 K": [-439, -246, -85, null], "900 K": [-492, -296, -120, null]}, "conductivity_over_relaxation_time_1e18_per_ohm_m_s": {"300 K": [0.06, 0.59, 5.8, null], "600 K": [0.059, 0.58, 5.7, null], "900 K": [0.058, 0.58, 5.7, null]}, "fermi_level_above_the_conduction_band_bottom_eV": {"300 K": [-0.05, 0.02, 0.16, null], "600 K": [-0.16, -0.04, 0.15, null], "900 K": [-0.29, -0.11, 0.12, null]}, "conductivity_mass_in_electron_masses": {"300 K": [0.47, 0.48, 0.49, null], "600 K": [0.48, 0.48, 0.49, null], "900 K": [0.49, 0.49, 0.5, null]}, "seebeck_mass_in_electron_masses": {"300 K": [0.47, 0.47, 0.48, null], "600 K": [0.47, 0.47, 0.48, null], "900 K": [0.48, 0.48, 0.48, null]}, "highest_power_factor_over_relaxation_time_1e10_W_per_m_K2_s": {"300 K": 2.9, "600 K": 8.1, "900 K": 15}, "doping_at_that_power_factor_per_cm3": {"300 K": 3e+19, "600 K": 8e+19, "900 K": 1e+20}, "seebeck_coefficient_at_that_power_factor_microvolt_per_K": {"300 K": -127, "600 K": -133, "900 K": -133}, "gap_of_these_bands_eV": 5.1}, "ground_state": {"method": "r²SCAN", "program": "dft", "energy_above_hull_meV_per_atom": 27, "magnetic_order": "none"}, "notes_on_the_results": {"notes": ["The bands are r²SCAN's, corrected by a fit to HSE06's own levels at 56 k-points. Near the edges the fit misses a point that is left out of it by about 1 meV, on average.", "The bands have a gap of 5.10 eV, against a gap of 3.82 eV in r²SCAN with spin–orbit coupling.", "Within 0.3 eV of their bottom, the conduction bands have minima at Γ (one valley).", "A null Seebeck coefficient at one doping is where the Fermi level would lie over 0.5 eV beyond the gap, which wasn't calculated.", "The remaining notes are on the crystal's structure and ground state.", "The crystal lies 27 meV per atom above another structure of this formula, a measured one (COD 1530090) in space group Pnma."]}, "run_times": {"this_property": ["r²SCAN+SOC single point with band energies, 4 runs (5 atoms, 108 k-points): from 10 s (bands at 14 k-points) to 23 s (bands at 77 k-points) on 4 vCPUs (Intel Xeon), summing to 58 s.", "r²SCAN+SOC single point with band energies (5 atoms, 108 k-points, bands at 88 k-points): 8 s on 16 vCPUs (Intel Xeon).", "Gaussian-process model of a hybrid's correction to the bands, 3 runs: 1 to 2 s each on 4 vCPUs (AMD EPYC), summing to 5 s.", "HSE06+SOC single point with band energies, 2 runs (5 atoms, 54 k-points, light settings): 14 s (bands at 20 k-points) and 40 s (bands at 28 k-points) on 16 vCPUs (Intel Xeon).", "BoltzTraP2, band interpolation and Boltzmann transport (5 atoms, 3 bands, 167 irreducible k-points): 5 s on 4 vCPUs (AMD EPYC).", "BoltzTraP2, band interpolation and search for valleys (5 atoms, 3 bands, 167 irreducible k-points): 3 s on 4 vCPUs (AMD EPYC).", "Together these used 21 vCPU-minutes."]}}